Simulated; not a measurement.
{"formula": "KMnF3", "space_group": "Pm-3m", "property": "relaxed structure and ground state", "method": {"name": "revPBE+D3", "program": "dft", "in_general": "The crystal is relaxed with density functional theory in a plane-wave PAW code, using revPBE+D3, with spin. That is revPBE, a GGA functional, with the D3(BJ) correction for dispersion forces. DFT starts from a learned potential's guess (PET-MAD or PET-OMat) where that lies near the starting structure, and from the starting structure too where the guess goes far. A few collinear magnetic orders are tried wherever a moment survives, and the relaxation keeps the starting symmetry unless such an order lowers it. All this is at 0 K, for perfectly ordered crystals, without zero-point energy, spin–orbit coupling or a Hubbard U."}, "structure": {"cell": {"a": 4.265}, "sites": [["K", "1a", 0, 0, 0], ["Mn", "1b", 0.5, 0.5, 0.5], ["F", "3c", 0, 0.5, 0.5]], "relaxed_in": "revPBE+D3", "starting_structure": "a measured one from the Crystallography Open Database", "before_relaxation": {"space_group": "Pm-3m", "cell": {"a": 4.189}, "sites": [["K", "1a", 0, 0, 0], ["Mn", "1b", 0.5, 0.5, 0.5], ["F", "3c", 0, 0.5, 0.5]]}}, "values": {"volume_Å3_per_atom": 15.51, "density_g_per_cm3": 3.23, "formation_energy_eV_per_atom": -2.56, "band_gap_eV": 2.79, "least_direct_gap_eV": 2.93, "magnetic_order": "antiferromagnetic", "net_spin_moment_μB_per_formula_unit": 0.0, "largest_atomic_spin_moment_μB": 4.16}, "measured": ["Measured at 298 K: a = 4.189 Å (Ivanov et al., Acta Crystallographica B, 2004; COD 2102562). The relaxed volume is 5.5% larger."], "notes_on_the_results": {"notes": ["Relaxed KMnF₃: space group Pm-3m, 5 atoms in the primitive cell, 15.51 Å³ per atom, 3.23 g/cm³", "Neighbours: K has 12 F at 3.02 Å [KF₁₂ cuboctahedron]. Mn has 6 F at 2.13 Å [MnF₆ octahedron]. F has 2 Mn at 2.13 Å (180° apart) and 4 K at 3.02 Å. The shortest K–Mn distance is 3.69 Å.", "Formation energy: −2.560 eV per atom, from bcc K (space group Im-3m), antiferromagnetic γ-Mn (space group I4/mmm, not its usual form) and F₂ molecules.", "Magnetism: antiferromagnetic, with no net moment. Spins are opposed in all of the Mn–Mn pairs at 4.26 Å and in none at 6.03 Å. The spins form alternating (111) layers, 2.5 Å apart. The pairs that F bridges at over 140° are Mn–F–Mn at 4.26 Å (180°), all opposed. The moments within atomic spheres, whose radii are about 0.4 of each atom's shortest bond and so grow with it, are Mn ±4.16 μB.", "This is the lowest state found from four collinear starts. On the structure relaxed from parallel spins, rougher runs with fewer k-points give the states these energies in meV per Mn, by the share of Mn–Mn pairs that are opposed: this order (all at 4.26 Å), −64; 2/3 at 4.26 Å, −44; 1/3 at 4.26 Å, −23; parallel, 0. With the full k-points, and relaxed only where that promised a gain, this state lies 63 meV per Mn below parallel spins. This order promised next to none, so its structure is the one to which the parallel start relaxed.", "Band gap (revPBE+D3): 2.79 eV, indirect. The least direct gap is 2.93 eV. That is in the zone of the magnetic cell, which is twice as large as the crystal's primitive cell and folds its bands."]}, "run_times": {"this_calculation": ["revPBE+D3 single point, 9 runs (spin-polarised): from 3 s (5 atoms, 128 k-points, light settings) to 4 s (10 atoms, 6×6×6 k-mesh) on 4 vCPUs (AMD EPYC), summing to 33 s.", "revPBE+D3 relaxation (5 atoms, 128 k-points, spin-polarised, 4 steps): 4 s on 4 vCPUs (AMD EPYC).", "revPBE+D3 single point with band energies, 2 runs (10 atoms, 6×6×6 k-mesh, spin-polarised): 5 s (bands at 12 k-points) and 8 s (bands at 32 k-points) on 4 vCPUs (AMD EPYC).", "s-dftd3, D3 dispersion energies at several volumes (5 atoms): 1 s on 4 vCPUs (AMD EPYC).", "Together these used 3.4 vCPU-minutes."]}}